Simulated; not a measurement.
{"formula": "Rb3TlPu3Se8", "space_group": "R-3m", "property": "Bader charges", "method": {"name": "r²SCAN+rVV10, with Bader's analysis of the density", "program": "our DFT code", "known_error": "In our tests on over 100 crystals, our DFT code's and VASP's mean charges of an element differed by 0.01 e in the median, and by about 0.3 e at most, in perchlorates, where our DFT code's match a calculation with all the electrons."}, "notes": ["Sites are numbered by element in the order of the structure's list, and are given only where an element's atoms differ by 0.05 e or more.", "A Bader charge is not an oxidation state: in a salt it's usually smaller, and in an alloy it also counts how the atoms share the space.", "Our own script averages the atoms' charges, and gives any maximum of the density on a bond between two like atoms of a non-metal or metalloid to those atoms.", "Electrons between the atoms, as in an electride, count as an atom's unless the density has a maximum there.", "The values leave out spin–orbit coupling.", "The remaining notes are on the crystal's structure and ground state.", "A partly filled 5f shell has several states in r²SCAN, and a calculation can end in one that is up to 0.1 eV per atom above the lowest, with another gap and another ranking of the magnetic orders.", "r²SCAN puts the filled 5f levels of plutonium too high and the empty ones too low, which can close a gap, and then makes its magnetic order unreliable.", "r²SCAN+rVV10 can give a metal moments that are too large, or that the real one lacks, and can choose the wrong order."], "caution": "The crystal's structure or ground state is in some doubt; see the notes after the results.", "values": {"mean_charges_e": {"Rb": 0.8, "Tl": 0.79, "Pu": 1.8, "Se": -1.08}, "charges_of_unlike_sites_e": {"Se1": -1.2, "Se2": -1.03}, "mean_basin_volumes_Å3": {"Rb": 29.3, "Tl": 22.8, "Pu": 21.0, "Se": 37.9}}, "structure": {"cell": {"a": 8.438, "c": 23.848}, "sites": [["Rb", "9d", 0.5, 0, 0.5], ["Tl", "3a", 0, 0, 0], ["Pu", "9e", 0.5, 0, 0], ["Se", "6c", 0, 0, 0.2668], ["Se", "18h", 0.1644, 0.8356, 0.6016]], "relaxed_in": "r²SCAN+rVV10", "starting_structure": "a calculated one from the Alexandria database"}, "ground_state": {"method": "r²SCAN+rVV10", "program": "our DFT code", "energy_above_hull_meV_per_atom": 54, "magnetic_order": "ferromagnetic", "kind_of_order_is_decided_in_this_method": false}, "notes_on_the_results": {"notes": ["The basins leave out 3% of the cell, where the density is under 0.001 electrons per bohr³.", "The remaining notes are on the crystal's structure and ground state.", "The ground state's moments on plutonium are the spins alone, without the orbital moments that spin–orbit coupling brings. The real moments on plutonium, and their order, may be quite different, or they may vanish.", "The magnetic order is undecided, since the lowest states are too close to rank with confidence.", "Spin–orbit coupling takes the ground state's density of states at the Fermi level from 0.64 to 0.84 per eV per atom. So large a change may come from a sharp peak, and is then unreliable."]}, "run_times": {"this_property": ["Our DFT code, r²SCAN+rVV10 single point with Bader charges (15 atoms, 6×6×6 k-mesh, spin-polarised): 1.8 min on 16 vCPUs (Intel Xeon)."]}}